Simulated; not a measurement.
{"material": "amorphous In₀.₈Si₀.₂O₁.₆ on GaN", "family": "amorphous insulators on GaN and silicon carbide", "design": {"channel": "GaN", "host": "In", "guest": "Si", "share": 0.2, "nitrogen": 0}, "what": "one cell of amorphous In₀.₈Si₀.₂O₁.₆", "formula": "In36O72Si9", "method": "Quenched from the melt with the learned potential PET-MAD, which also gave the vibrations, and relaxed with its cell in r²SCAN (our DFT code). The gap with vibrations is from one snapshot, so its difference from the gap at rest is noisy. A gap is at Γ. It passes over one filled level for every 20 anions, and up to as many empty ones that are spread over fewer than ten atoms. The optical permittivity is from r²SCAN in VASP.", "check_against_measurements": {"summary": "Barriers for holes were compared with 18 photoemission values from three groups, mostly of simple oxides on GaN. A change of insulator within one group's values was 0.63 eV off, against 1.03 eV for predicting no change, but among the metal oxides alone it was hardly better than predicting no change. Barriers for electrons failed the same check (1.6 eV off, no better than no change), and oxynitrides, the interface's own dipole and the other properties are unchecked.", "properties": {"barrier for holes": {"bar": "missed, with an error in a change of 0.63 eV, where 0.5 was allowed and predicting no change gives 1.03", "least_change_taken_as_resolved": "0.65 eV"}}, "failed": {"barrier for electrons": "an error in a change of 1.63 eV, against a bar of 0.50 and 1.60 for predicting no change"}}, "known_limit": "Against 12 measured cases on GaN and SiC, ten of this method's conduction edges were within about 0.8 eV, as often high as low. MgO's was about 3 eV too low, and that of an oxide of Al and Ti 1.5 eV too high. So a change in the barrier for electrons between insulators was no better than predicting none.", "caveats": ["By our own rule, a cell is partly crystallised if its cations' strongest Bragg peak is over half a perfect crystal's. Glassy ones have 0.15 to 0.4 of it, and some lie between.", "The hybrid's gaps of these glasses can miss those of real films by about 2 eV either way. Silica's is 9.9 eV against a measured 8.9 (Afanas'ev and Stesmans, 2000), and MgO's barriers on GaN are 2.3 eV for holes and 0.1 for electrons, against a measured 1.2 and 2.8 (Supardan and colleagues, 2019)."], "quench_ps": 13.8, "partly_crystallised": false, "density_g_cm3": 5.47, "optical_permittivity_zz": 3.621, "gap_ev": {"r2scan": 1.876, "hse06": 2.893, "dielectric_dependent_pbe0": 3.867, "dielectric_dependent_pbe0_with_vibrations": 3.719}, "cations": {"In": {"anions_around": 5.306, "median_bond_angstrom": 2.142}, "Si": {"anions_around": 4.0, "median_bond_angstrom": 1.637}}, "largest_force_left_ev_angstrom": 0.053, "structure_from_learned_potential": {"lattice_angstrom": [[11.932, 0.0, 0.0], [0.0, 11.932, 0.0], [0.0, 0.0, 11.932]], "sites_fractional": [["O", 0.465, 0.6851, 0.2712], ["In", 0.6991, 0.5526, 0.2491], ["O", 0.9869, 0.1628, 0.5527], ["O", 0.8433, 0.5396, 0.7142], ["In", 0.3895, 0.8251, 0.1761], ["O", 0.6904, 0.1227, 0.2044], ["In", 0.6604, 0.0739, 0.6715], ["O", 0.7961, 0.1507, 0.9838], ["O", 0.6502, 0.8167, 0.8479], ["In", 0.612, 0.0035, 0.0976], ["O", 0.3871, 0.4165, 0.308], ["O", 0.748, 0.2131, 0.7424], ["O", 0.4795, 0.3036, 0.8223], ["O", 0.9241, 0.7305, 0.7698], ["O", 0.0995, 0.5863, 0.6435], ["O", 0.7558, 0.9012, 0.0639], ["O", 0.2713, 0.8264, 0.3177], ["O", 0.222, 0.2445, 0.349], ["In", 0.2083, 0.4237, 0.3331], ["In", 0.574, 0.4639, 0.9674], ["O", 0.4722, 0.0772, 0.0224], ["O", 0.0471, 0.9166, 0.5814], ["O", 0.6479, 0.7725, 0.4087], ["O", 0.4534, 0.8024, 0.5438], ["O", 0.5232, 0.9651, 0.6694], ["In", 0.7564, 0.3902, 0.7109], ["Si", 0.6643, 0.819, 0.2838], ["O", 0.6481, 0.5535, 0.4205], ["In", 0.6738, 0.747, 0.0064], ["In", 0.5077, 0.9281, 0.8655], ["O", 0.2106, 0.4211, 0.5162], ["In", 0.6336, 0.0693, 0.3686], ["O", 0.4909, 0.5574, 0.7988], ["In", 0.0619, 0.1929, 0.3916], ["In", 0.6743, 0.3733, 0.4579], ["O", 0.6675, 0.6957, 0.6464], ["O", 0.3176, 0.9744, 0.5753], ["In", 0.9753, 0.4654, 0.5477], ["O", 0.2951, 0.2055, 0.0557], ["Si", 0.2637, 0.3247, 0.5976], ["O", 0.3094, 0.9996, 0.1545], ["O", 0.1747, 0.4347, 0.1626], ["O", 0.7832, 0.8897, 0.2847], ["In", 0.5997, 0.285, 0.2022], ["O", 0.183, 0.2176, 0.6212], ["In", 0.1881, 0.936, 0.4783], ["O", 0.1646, 0.7502, 0.4879], ["In", 0.3537, 0.3172, 0.935], ["O", 0.4198, 0.5832, 0.5747], ["In", 0.4621, 0.4226, 0.6902], ["In", 0.5051, 0.7055, 0.696], ["O", 0.8647, 0.5427, 0.2043], ["O", 0.5755, 0.2442, 0.3834], ["O", 0.0794, 0.7131, 0.2796], ["O", 0.4941, 0.0191, 0.4552], ["In", 0.1351, 0.4767, 0.788], ["In", 0.7619, 0.6728, 0.5047], ["O", 0.6149, 0.0621, 0.8464], ["O", 0.8102, 0.6264, 0.936], ["O", 0.7362, 0.3727, 0.2918], ["O", 0.0575, 0.6294, 0.0741], ["O", 0.5815, 0.4655, 0.1616], ["In", 0.4991, 0.6682, 0.4361], ["Si", 0.0509, 0.2215, 0.6615], ["O", 0.2339, 0.5998, 0.8699], ["O", 0.4101, 0.7935, 0.8137], ["O", 0.3259, 0.6732, 0.0928], ["Si", 0.1922, 0.722, 0.3531], ["O", 0.3861, 0.29, 0.5526], ["O", 0.8197, 0.9904, 0.7239], ["In", 0.889, 0.1558, 0.1304], ["In", 0.4225, 0.5381, 0.1835], ["In", 0.2484, 0.592, 0.5534], ["O", 0.9365, 0.9897, 0.1666], ["O", 0.1073, 0.0243, 0.3539], ["O", 0.1821, 0.3747, 0.9305], ["O", 0.0666, 0.1381, 0.0953], ["O", 0.5514, 0.6287, 0.0076], ["O", 0.2834, 0.3966, 0.7141], ["In", 0.6347, 0.2267, 0.8968], ["In", 0.0063, 0.7432, 0.5974], ["In", 0.3953, 0.6548, 0.922], ["Si", 0.3781, 0.1132, 0.1152], ["O", 0.1272, 0.8425, 0.1067], ["O", 0.3872, 0.4709, 0.0159], ["O", 0.9155, 0.7727, 0.1434], ["Si", 0.447, 0.9412, 0.5554], ["O", 0.9892, 0.5293, 0.8764], ["O", 0.9254, 0.6223, 0.4906], ["O", 0.8431, 0.8243, 0.5645], ["O", 0.5146, 0.8587, 0.039], ["O", 0.9219, 0.2097, 0.2918], ["O", 0.8248, 0.3777, 0.5442], ["O", 0.4448, 0.1684, 0.2223], ["In", 0.3967, 0.2486, 0.3777], ["In", 0.896, 0.9987, 0.5581], ["In", 0.1256, 0.2925, 0.074], ["In", 0.9105, 0.3844, 0.2686], ["O", 0.0337, 0.3924, 0.3913], ["O", 0.0277, 0.3567, 0.6806], ["O", 0.6093, 0.3876, 0.6169], ["O", 0.7384, 0.0654, 0.5106], ["O", 0.5557, 0.2936, 0.0344], ["O", 0.682, 0.7198, 0.1913], ["O", 0.2493, 0.5991, 0.369], ["In", 0.8697, 0.1183, 0.8347], ["In", 0.1272, 0.9976, 0.1794], ["O", 0.57, 0.9147, 0.2538], ["O", 0.95, 0.351, 0.0926], ["In", 0.7716, 0.8167, 0.7288], ["Si", 0.8503, 0.8889, 0.164], ["In", 0.9184, 0.5207, 0.0415], ["In", 0.2066, 0.5468, 0.0324], ["Si", 0.8892, 0.6074, 0.8218], ["Si", 0.0487, 0.7426, 0.1485], ["O", 0.7065, 0.3927, 0.881], ["O", 0.0231, 0.1551, 0.7748]]}, "structure_after_r2scan": {"lattice_angstrom": [[11.852, 0.157, 0.048], [0.157, 11.928, 0.123], [0.048, 0.123, 11.895]], "sites_fractional": [["O", 0.4662, 0.7021, 0.2659], ["In", 0.7064, 0.5561, 0.2552], ["O", 0.9934, 0.1571, 0.5564], ["O", 0.8307, 0.5425, 0.7176], ["In", 0.3756, 0.8298, 0.1673], ["O", 0.6934, 0.1355, 0.1976], ["In", 0.6604, 0.0765, 0.6725], ["O", 0.7885, 0.1512, 0.9805], ["O", 0.6501, 0.8225, 0.8515], ["In", 0.6101, 0.016, 0.098], ["O", 0.4167, 0.413, 0.2727], ["O", 0.7482, 0.2119, 0.7419], ["O", 0.4722, 0.2971, 0.8251], ["O", 0.9231, 0.724, 0.7728], ["O", 0.0974, 0.5733, 0.6397], ["O", 0.7528, 0.9048, 0.0665], ["O", 0.2668, 0.8214, 0.3204], ["O", 0.2392, 0.2277, 0.359], ["In", 0.2438, 0.4032, 0.3208], ["In", 0.5812, 0.4792, 0.9634], ["O", 0.4638, 0.0882, 0.0263], ["O", 0.0536, 0.9042, 0.5784], ["O", 0.647, 0.7773, 0.4114], ["O", 0.4468, 0.815, 0.5403], ["O", 0.5154, 0.9764, 0.6663], ["In", 0.7593, 0.3872, 0.7095], ["Si", 0.668, 0.8254, 0.2865], ["O", 0.6423, 0.5583, 0.4233], ["In", 0.6668, 0.7546, 0.0128], ["In", 0.5048, 0.9316, 0.8648], ["O", 0.2249, 0.4094, 0.5003], ["In", 0.6545, 0.0769, 0.3622], ["O", 0.4897, 0.5619, 0.801], ["In", 0.0685, 0.192, 0.3938], ["In", 0.6666, 0.3741, 0.4605], ["O", 0.6611, 0.706, 0.6473], ["O", 0.3166, 0.9999, 0.5413], ["In", 0.9776, 0.4574, 0.541], ["O", 0.2883, 0.212, 0.0787], ["Si", 0.2707, 0.3179, 0.5952], ["O", 0.3021, 0.9991, 0.1583], ["O", 0.1665, 0.4266, 0.1665], ["O", 0.7911, 0.8869, 0.2887], ["In", 0.5673, 0.307, 0.2144], ["O", 0.1866, 0.2176, 0.6286], ["In", 0.1884, 0.9214, 0.4661], ["O", 0.1647, 0.7323, 0.4838], ["In", 0.3696, 0.3152, 0.9621], ["O", 0.4201, 0.5915, 0.5729], ["In", 0.4619, 0.4233, 0.7013], ["In", 0.4972, 0.7096, 0.6923], ["O", 0.8745, 0.5441, 0.2153], ["O", 0.5742, 0.2415, 0.389], ["O", 0.0857, 0.7012, 0.2734], ["O", 0.5051, 0.0302, 0.4523], ["In", 0.1338, 0.4736, 0.7907], ["In", 0.759, 0.6711, 0.5097], ["O", 0.6083, 0.0662, 0.8465], ["O", 0.8031, 0.6239, 0.9411], ["O", 0.7308, 0.3761, 0.2963], ["O", 0.0597, 0.6313, 0.0661], ["O", 0.601, 0.4814, 0.1467], ["In", 0.4958, 0.6789, 0.4324], ["Si", 0.0526, 0.217, 0.6651], ["O", 0.2268, 0.6005, 0.8688], ["O", 0.4054, 0.802, 0.8106], ["O", 0.3173, 0.6802, 0.0902], ["Si", 0.1965, 0.7085, 0.3491], ["O", 0.3935, 0.2702, 0.5616], ["O", 0.821, 0.988, 0.7255], ["In", 0.8768, 0.1621, 0.1303], ["In", 0.4385, 0.5593, 0.1713], ["In", 0.2494, 0.5752, 0.5495], ["O", 0.9314, 0.993, 0.1629], ["O", 0.1039, 0.0228, 0.3495], ["O", 0.1896, 0.3739, 0.9327], ["O", 0.0556, 0.1371, 0.078], ["O", 0.5397, 0.6423, 0.0068], ["O", 0.2834, 0.4072, 0.6994], ["In", 0.6304, 0.2294, 0.9012], ["In", 0.0057, 0.7328, 0.5961], ["In", 0.3835, 0.6611, 0.917], ["Si", 0.3729, 0.1126, 0.1274], ["O", 0.1309, 0.8434, 0.1074], ["O", 0.3874, 0.4805, 0.0153], ["O", 0.9197, 0.7747, 0.141], ["Si", 0.446, 0.952, 0.5503], ["O", 0.9819, 0.5194, 0.8781], ["O", 0.923, 0.6174, 0.4891], ["O", 0.8448, 0.8214, 0.5664], ["O", 0.5108, 0.8704, 0.0417], ["O", 0.9262, 0.2045, 0.2912], ["O", 0.8223, 0.3802, 0.5411], ["O", 0.4451, 0.1537, 0.2345], ["In", 0.4025, 0.1771, 0.4114], ["In", 0.9027, 0.9944, 0.5606], ["In", 0.1159, 0.2913, 0.0694], ["In", 0.9092, 0.3791, 0.2752], ["O", 0.0395, 0.3781, 0.3924], ["O", 0.0226, 0.3515, 0.6826], ["O", 0.607, 0.3901, 0.6212], ["O", 0.744, 0.0637, 0.5121], ["O", 0.5439, 0.3031, 0.0386], ["O", 0.6843, 0.7251, 0.195], ["O", 0.2643, 0.5884, 0.3606], ["In", 0.8696, 0.1136, 0.8359], ["In", 0.1156, 0.001, 0.1737], ["O", 0.5811, 0.9296, 0.2573], ["O", 0.9408, 0.3512, 0.094], ["In", 0.7713, 0.8156, 0.7308], ["Si", 0.8507, 0.8899, 0.163], ["In", 0.9189, 0.5248, 0.0489], ["In", 0.2087, 0.539, 0.0347], ["Si", 0.8821, 0.6025, 0.8249], ["Si", 0.0535, 0.7409, 0.1445], ["O", 0.7022, 0.3912, 0.8785], ["O", 0.0256, 0.1475, 0.7785]]}, "run_times": ["r²SCAN and HSE06 on the channel's crystal in our DFT code (4 atoms): 11 s on 16 vCPUs (Intel Xeon).", "melt, quench and vibrations of the glass with PET-MAD, 6 runs (117 atoms): 1,659 to 2,165 s each on 4 vCPUs (AMD EPYC).", "r²SCAN relaxation of the glass in our DFT code, 6 runs (117 atoms): 215 to 881 s each on 16 vCPUs (AMD EPYC, Intel Xeon).", "levels of the glass in our DFT code, once with HSE06 and twice with dielectric-dependent PBE0, 6 runs (117 atoms): 331 to 595 s each on 16 vCPUs (AMD EPYC, Intel Xeon).", "melt and quench of the insulator on the channel with PET-MAD, 10 runs (294 atoms): 687 to 1,777 s each on 16 vCPUs (AMD EPYC, Intel Xeon).", "r²SCAN relaxation of the stack in our DFT code, 10 runs (384 atoms): 381 to 871 s each on 16 vCPUs (AMD EPYC, Intel Xeon)."]}